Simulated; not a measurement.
{"fragment": "SiI4", "formula": "SiI4", "face": "PtSi(011)", "about": "Part of a network of reactions for the thermal atomic layer deposition of PtSi on itself. The slab was cut from the crystal at rev-vdW-DF2's lattice (a = 5.657, b = 3.626, c = 5.967 Å), and is 8.2 Å thick, with its lowest 50% of atoms held and Si outermost. In rev-vdW-DF2 it had the lowest surface energy of 37 endings of 9 low-index faces that aren't polar, each in its smallest cell, at chemical potentials midway between those of the film's equilibria with its two neighbouring solids. In rev-vdW-DF2's tests of this slab with Cl, CO and an adatom, a finer k-mesh than the energies' moved an energy of adsorption by up to 0.02 eV (1.4%), and more held layers by 0.11 eV (9.7%), where the percentages are of those energies' mean size.", "method": "Plane-wave PAW DFT. rev-vdW-DF2 made the structures and vibrations, from starts that learned potentials proposed, and r²SCAN+rVV10, optB88-vdW and RPBE are single points on those structures. optB88-vdW is close kin to rev-vdW-DF2, so their agreement shows little, and RPBE has no dispersion, so it binds large fragments too weakly. A star marks what is adsorbed. Each fragment is alone in its cell on a clean face, where a film that grows is crowded and rough. Energies are electronic, with no zero-point energy unless they say so. The slab is Pt48Si48, with its lowest 48 atoms held, in a cell of 1.58 nm² by 27.5 Å, with a dipole correction. Its k-mesh is 2×2 shifted for structures and 2×2 shifted for energies, which are extrapolated from a Gaussian smearing of 0.2 eV. Each energy had a search for lower electronic states. rev-vdW-DF2's also tested for a magnet, and the other methods have spin only where it found one. Free molecules and solids were relaxed in rev-vdW-DF2 too, in cells and meshes of their own, and each method has one cutoff for them and the slab. Atoms count as bonded within 1.22 times the sum of their covalent radii plus 0.1 Å, and hollows of different stacking aren't told apart. Wavenumbers are with the slab held still, so by the reduced mass the stretch of a bond to one of its atoms is too low, by up to about half where that atom is much the lighter.", "search": "The learned potential PET-MAD relaxed 112 starts, which were made by bringing the free molecule down onto the face, so a form that lies behind a barrier isn't among them. It then tried 96 changes to the lowest. Another learned potential relaxed 144 more starts. DFT relaxed 6 of the proposed structures.", "known_errors": ["Against 9 binding energies of H, O and small molecules on Ru, Rh and Ir, derived from measurements, the mean absolute error was 0.33 eV (29% of the mean size) in rev-vdW-DF2, 0.49 (43%) in r²SCAN+rVV10, 0.33 (29%) in optB88-vdW and 0.29 (25%) in RPBE. In rev-vdW-DF2, all of them were too strong. RPBE's error is mostly that of NH₃ and two alkanes, which it binds too weakly or not at all. In rev-vdW-DF2, 7 differences between them of over 0.2 eV (0.61 on average) were 25% off, and 100% had the right sign. So rev-vdW-DF2 missed our pass mark (0.2 eV and 25%, with differences under 50% off and 85% right in sign). Trends between faces are barely tested. No measured case had a halogen, a precursor or a large ligand, or was on Mo or a compound.", "A random 75 early fragments were searched again, about three times as hard and from another seed. In rev-vdW-DF2 that found a state over 0.1 eV lower (3% of a mean formation energy) in 6 of them, by at most 0.8 eV. The larger ones among them had had about 50 to 65 starts on PET-MAD, where later ones have 112."], "first_starts_that_became_something_else_on_PET-MAD": {"SiI3* + I*": 58, "SiI2* + 2 I*": 3, "SiI* + 3 I*": 2}, "adsorption_energy_eV": {"reaction": "SiI4(g) → SiI4*", "rev-vdW-DF2": -0.72, "r²SCAN+rVV10": -0.77, "optB88-vdW": -0.84, "RPBE": 0.3, "range": "1.14 eV, 173% of their mean size (0.12 eV without RPBE)", "signs": "differ, but only by RPBE's"}, "formation_energy_eV": {"reaction": "4 HI(g) + SiH4(g) → SiI4* + 4 H2(g)", "rev-vdW-DF2": -3.38, "r²SCAN+rVV10": -3.53, "optB88-vdW": -3.58, "RPBE": -2.02, "range": "1.56 eV, 50% of their mean size (0.20 eV without RPBE)", "signs": "agree"}, "desorption": {"about": "Whole, by detailed balance with an ideal gas, assuming that every collision sticks with no barrier, on 15 sites a nm². It may react sooner. The adsorbate's atoms vibrate harmonically on a rigid slab, with imaginary modes and those under 50 cm⁻¹ raised to that, which understates the entropy of what is loosely bound.", "°C": [200, 300, 400], "rev-vdW-DF2_zero_point_change_on_adsorbing_eV": 0.01, "free_energy_of_adsorption_at_10_Pa_eV": {"rev-vdW-DF2": [0.61, 0.87, 1.13], "r²SCAN+rVV10": [0.55, 0.82, 1.07], "optB88-vdW": [0.48, 0.74, 1.0]}, "log10_rate_constant_per_s": {"rev-vdW-DF2": [10.0, 11.1, 11.9], "r²SCAN+rVV10": [9.4, 10.7, 11.5], "optB88-vdW": [8.7, 10.0, 11.0], "range": [1.3, 1.1, 0.9]}, "unbound_at_this_structure_or_too_weakly_bound_for_a_rate_in": ["RPBE"]}, "in_rev-vdW-DF2": {"bonded": "no bond to the slab", "bonds_to_the_slab_Å": "none, and the nearest contact is 3.24 Å", "own_bonds_Å": {"I1–Si2": 2.47, "Si2–I3": 2.5, "Si2–I4": 2.46, "Si2–I5": 2.48}, "bader_charge_e": -0.02, "bader_charges_e": {"I1": -0.39, "Si2": 1.46, "I3": -0.32, "I4": -0.4, "I5": -0.38}, "work_function_eV": {"clean": 5.07, "with_it": 4.91}, "largest_move_of_a_slab_atom_Å": 0.05, "wavenumbers_cm-1": "9 9 13 17 23 29 55 57 75 83 85 139 344 357 384", "structure_Å": "I1 0.00 0.00 2.73; Si2 1.07 -1.96 3.78; I3 0.02 -4.02 2.84; I4 0.87 -1.85 6.23; I5 3.47 -1.96 3.14"}, "doubts": ["Some of these results are doubtful; see the notes after them."], "notes_on_the_results": {"doubts": ["It has a pose 1.27 eV lower in rev-vdW-DF2 that counts as broken, though its Si–I distance is only 3.21 Å, so its energy depends on where a bond is taken to end.", "In DFT 5 of its 6 starts didn't stay whole, and the lowest of those became SiI3* + I*, so this minimum may be a high and short-lived one, whose energy is no guide to how strongly the face binds it."]}, "run_times": ["a search for a fragment's poses with the learned potential PET-MAD (101 atoms): 832 s on 16 vCPUs (AMD EPYC).", "relaxations with a learned potential, and not DFT (101 atoms): 9 s on one shared H100.", "rev-vdW-DF2 relaxation of a slab, 7 runs (96 to 101 atoms): 43 to 747 s each on 16 vCPUs (AMD EPYC, Intel Xeon).", "rev-vdW-DF2 single point on a slab, with a search for lower electronic states, 3 runs (96 to 101 atoms): 36 to 480 s each on 16 vCPUs (AMD EPYC, Intel Xeon).", "r²SCAN+rVV10 single point on a slab, with a search for lower electronic states, 2 runs (96 to 101 atoms): 139 to 236 s each on 16 vCPUs (AMD EPYC, Intel Xeon).", "optB88-vdW single point on a slab, with a search for lower electronic states, 2 runs (96 to 101 atoms): 39 to 47 s each on 16 vCPUs (AMD EPYC).", "RPBE single point on a slab, with a search for lower electronic states, 2 runs (96 to 101 atoms): 25 to 44 s each on 16 vCPUs (AMD EPYC).", "rev-vdW-DF2 force constants of an adsorbate by finite differences in the DFT code (101 atoms): 706 s on 16 vCPUs (AMD EPYC)."]}